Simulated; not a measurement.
{"formula": "AcSbO2Se", "space_group": "Cmcm", "property": "effective masses", "method": {"name": "r²SCAN without spin–orbit coupling or phonons, as the bare bands' conductivity masses, averaged over each edge's carriers at 300 K", "program": "The DFT code and BoltzTraP2 26.3.1", "known_error": "In our tests against HSE06 with spin–orbit coupling, r²SCAN's mean masses were 8% off for the electrons of 12 semiconductors and 13% off for the holes of nine, which were mostly too light."}, "notes": ["A carrier's mass is the harmonic mean over directions.", "The distance to the next band is the least at one k-point, among the states within 0.1 eV of the edge.", "Spin–orbit coupling on its heavy atoms can change the masses markedly.", "Coordinates of k are in the reciprocal axes of the conventional cell.", "The remaining notes are on the crystal's structure and ground state.", "The gap in r²SCAN is typically 20 to 30% too narrow, by our tests."], "structure": {"cell": {"a": 5.698, "b": 12.5, "c": 5.562}, "sites": [["Ac", "4c", 0, 0.129, 0.25], ["Sb", "4c", 0, 0.4232, 0.25], ["O", "8e", 0.2735, 0, 0], ["Se", "4c", 0, 0.7532, 0.25]], "relaxed_in": "r²SCAN", "starting_structure": "a calculated one from the Alexandria database"}, "values": {"electron_mass_mₑ": 0.53, "electron_masses_by_direction_mₑ": {"along c": 0.34, "along a": 0.44, "along b": 2.1}, "electron_density_of_states_mass_mₑ": 0.77, "effective_density_of_conduction_states_at_300_K_per_cm3": 1.7e+19, "conduction_bottom_at": "zone-boundary point k = (0, 1, 0)", "distance_to_the_next_conduction_band_eV": 0.81, "hole_mass_mₑ": 1.1, "hole_masses_by_direction_mₑ": {"along a": 0.82, "along c": 0.89, "along b": 3.5}, "hole_density_of_states_mass_mₑ": 6.3, "effective_density_of_valence_states_at_300_K_per_cm3": 3.9e+20, "valence_top_at": "near k = (0.25, 0, 0.15)", "distance_to_the_next_valence_band_eV": 0.0}, "ground_state": {"method": "r²SCAN", "program": "dft", "energy_above_hull_meV_per_atom": 0, "magnetic_order": "none"}, "run_times": {"this_property": ["r²SCAN single point with band energies, 2 runs (10 atoms, 48 k-points): 6 s (bands at 1 k-point) and 15 s (bands at 58 k-points) on 4 vCPUs (AMD EPYC).", "r²SCAN single point with band energies, 5 runs (10 atoms, 48 k-points): from 9 s (bands at 261 k-points) to 21 s (bands at 320 k-points) on 16 vCPUs, summing to 78 s.", "BoltzTraP2, band interpolation and Boltzmann transport (10 atoms, 5 bands, 829 irreducible k-points): 31 s on 4 vCPUs (AMD EPYC).", "Together these used 24 vCPU-minutes."]}}